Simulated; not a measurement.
{"formula": "Ca2Cu[B(OH)4]2(OH)4", "space_group": "P-1", "property": "magnetic ordering temperature, exchange couplings and magnons", "method": {"name": "r²SCAN+U (U = 3 eV on Cu) fit to collinear orders' energies, with a classical Monte Carlo", "program": "The DFT code and UppASD 6.0.2", "known_error": "Our tests had too few crystals with such spins to give its error."}, "notes": ["The couplings are from the energies of collinear orders, with the relaxed crystal held. 14 runs were made, in cells of up to 58 atoms. The k-meshes have 24 to 27 points.", "The magnons are from linear spin-wave theory without anisotropy.", "Without a U, this fit gave KCuF₃ five times its measured temperature, so with spins on Cu its temperatures may be far too high.", "The Curie–Weiss temperature is much rougher than an ordering temperature, and can have the wrong sign where couplings compete.", "A coupling's neighbours are the number of such pairs that an atom of its first site has, on average.", "With the same couplings, quantum spins S would have mean-field and Curie–Weiss temperatures (S + 1)/S times as large as these classical ones.", "With a U the couplings and magnons may still be too strong. Classical spins order too low, which can hide that in the temperature.", "The remaining notes are on the crystal's structure and ground state.", "A real form can lie above another if it is made at high pressure or temperature. DFT can also misrank two forms, as r²SCAN puts rutile above anatase, and hcp Co above bcc.", "In our tests on ten oxides and oxychlorides of divalent Cu, the gap in r²SCAN with a U missed measured ones by 0.4 eV on average, and was from 1.0 too narrow to 0.4 too wide.", "r²SCAN+U can choose the wrong magnetic order, or give one to a crystal that really has none."], "caution": "Some of these results are doubtful; see the notes after them.", "values": {"neel_temperature_K": 1.8, "mean_field_temperature_K": 4.1, "curie_weiss_temperature_K": -4.0, "model_keeps_the_order": true, "magnon_bandwidth_meV": 2.1, "fastest_magnon_speed_km_per_s": 1.3, "slowest_magnon_speed_km_per_s": 0.07, "mean_spins_with_what_they_induce_μB": {"Cu": 1.0}, "chief_couplings": [{"pair": "Cu–Cu", "distance_Å": 5.67, "neighbours": 2, "spins": "opposed", "J_meV": -0.25}, {"pair": "Cu–Cu", "distance_Å": 5.7, "neighbours": 2, "spins": "opposed", "J_meV": -0.27}, {"pair": "Cu–Cu", "distance_Å": 7.98, "neighbours": 2, "spins": "parallel", "J_meV": 0.0}, {"pair": "Cu–Cu", "distance_Å": 8.02, "neighbours": 2, "spins": "opposed", "J_meV": 0.0}, {"pair": "Cu–Cu", "distance_Å": 8.16, "neighbours": 2, "spins": "parallel", "J_meV": 0.0}]}, "structure": {"cell": {"a": 5.665, "b": 5.699, "c": 8.019, "alpha": 83.32, "beta": 70.83, "gamma": 89.15}, "sites": [["Ca", "2i", 0.2235, 0.4957, 0.762], ["Cu", "1a", 0, 0, 0], ["H", "2i", 0.0481, 0.0449, 0.6284], ["H", "2i", 0.2036, 0.2277, 0.1752], ["H", "2i", 0.1926, 0.6354, 0.3796], ["H", "2i", 0.3024, 0.7091, 0.0417], ["H", "2i", 0.4397, 0.0601, 0.898], ["H", "2i", 0.4819, -0.0041, 0.3835], ["B", "2i", 0.2497, 0.2822, 0.4096], ["O", "2i", 0.1032, 0.2114, 0.5971], ["O", "2i", 0.095, 0.243, 0.2977], ["O", "2i", 0.1456, 0.6929, 0.0205], ["O", "2i", 0.316, 0.1737, 0.947], ["O", "2i", 0.3241, 0.5322, 0.396], ["O", "2i", 0.4896, 0.1638, 0.3495]], "relaxed_in": "r²SCAN+U (U = 3 eV on Cu)", "starting_structure": "a measured one from the Crystallography Open Database"}, "ground_state": {"method": "r²SCAN+U", "program": "dft", "energy_above_hull_meV_per_atom": 7, "magnetic_order": "antiferromagnetic"}, "notes_on_the_results": {"notes": ["They are fitted to E = −Σ J e·e over pairs of unit vectors, so a positive J favours parallel spins. There are 6 couplings, out to 9.3 Å, which take in those of longer bonds. Of the couplings, 1 is too small to tell from none, and taken as none. The fit has no separate term for one bond within that reach. The fit misses the energies by 0.00 meV per spin, where those energies span 1.0 meV per spin.", "All of one atom's couplings add up to: Cu +1.05 meV. In such a sum each counts as positive where it favours this order. In the model, parallel spins lie 1.0 meV per spin above this order, with the structure held.", "In the model this order is stable against every small turn, so no spiral, canting or other order lies lower.", "In one direction its order has next to no stiffness, since its layers or chains are hardly coupled or since couplings cancel, and a lone layer or chain of such spins never quite orders. So the Monte Carlo's figure is only an estimate: the temperature at which the order spreads across the finite sample that was simulated, or across one of its layers. Whether and where the real crystal orders would depend on its anisotropy and on quantum fluctuations, which are left out.", "The remaining notes are on the crystal's structure and ground state.", "The crystal lies 7 meV per atom above another structure of this formula, a measured one (COD 1565024) in space group P-1 too but with its atoms arranged differently."]}, "run_times": {"this_property": ["r²SCAN+U single point, 14 runs (58 atoms, spin-polarised): from 14 s to 27 s (both of those: 24 k-points) on 16 vCPUs (AMD EPYC), summing to 4.5 min.", "UppASD, classical Heisenberg Monte Carlo temperature scan with the model's ground state and spin waves (2 spins and 10 couplings per cell, supercells of some thousands of spins): 20 s on 16 vCPUs (Intel Xeon).", "Together these used 78 vCPU-minutes."]}}